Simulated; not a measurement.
{"formula": "Ti3SnC2", "space_group": "P6_3/mmc", "property": "phonon-limited electrical resistivity", "method": {"name": "Harmonic phonons and their coupling to the electrons by linear response in PBEsol, with spin–orbit coupling, and then the Boltzmann equation, whose result our own script scales to the converged plasma energy", "program": "dft", "known_error": "In our tests on 16 heavy metals it gave 0.6 to 1.3 times the measured resistivities, and typically 0.85 times."}, "notes": ["The mesh of phonons stands for a supercell 12 Å wide. The electrons' smearing of 0.4 eV, with which the phonons were calculated, can hide a weak charge-density wave. For the sums over the Fermi surface, the phonons and their coupling were interpolated onto a much denser mesh.", "The resistivity that is given without an axis is the inverse of the conductivity's mean over directions, the mean free path is a mean too, and the plasma energy a root mean square.", "The wire is a square one along the best of three directions at right angles, whose walls scatter every electron diffusely. Wires in other directions may differ: in our two tests on cubic metals, they gave up to 7% more in NiAl, and about twice as much in ReO₃.", "In our tests on 19 superconductors, which were without spin–orbit coupling, λ in PBEsol missed the value inferred from experiment by a factor of 1.4 on average.", "It's in PBEsol since we don't run r²SCAN's linear response with spin–orbit coupling."], "caution": "Some of these results are doubtful; see the notes after them.", "structure": {"cell": {"a": 3.138, "c": 18.67}, "sites": [["Ti", "2a", 0, 0, 0], ["Ti", "4f", "1/3", "2/3", 0.1245], ["Sn", "2b", 0, 0, 0.25], ["C", "4f", "1/3", "2/3", 0.5685]], "relaxed_in": "r²SCAN", "starting_structure": "a calculated one from the Materials Project"}, "values": {"resistivity_300K_microohm_cm": 14, "resistivity_by_axis_300K_microohm_cm": {"a": 13, "c": 20}, "resistivity_rise_300K_percent_per_K": 0.45, "resistivity_77K_microohm_cm": 1.2, "resistivity_of_8nm_wire_along_best_of_three_axes_300K_microohm_cm": 29, "current_weighted_mean_free_path_300K_nm": 13, "drude_lifetime_300K_fs": 22, "electronic_thermal_conductivity_by_wiedemann_franz_300K_W_per_m_K": 51, "plasma_energy_eV": 3.9, "plasma_energy_by_axis_eV": {"a": 4.1, "c": 3.5}, "root_mean_square_fermi_speed_1e6_m_per_s": 0.46, "states_of_both_spins_at_fermi_level_per_eV_per_atom": 0.35, "electron_phonon_coupling_lambda": 0.21, "transport_electron_phonon_coupling": 0.24, "phonon_energy_below_which_half_of_the_transport_coupling_lies_meV": 33, "phonon_energy_below_which_half_of_the_resistivity_at_77K_lies_meV": 17}, "ground_state": {"method": "r²SCAN", "program": "dft", "energy_above_hull_meV_per_atom": 0, "magnetic_order": "none"}, "notes_on_the_results": {"notes": ["The values aren't for the structure given, but for the one to which it relaxes again in PBEsol without spin–orbit coupling, where its volume is 2.3% smaller.", "In μΩ cm, the resistivity is 1207 times the transport coupling, λ_tr, over the square of the plasma energy in eV, times 0.81 for how fully 300 K excites the phonons, and times 0.91 for the rest: the current favours the states that scatter least, and the bands change within kT of the Fermi level. The rise with temperature and the value at 77 K are by Ziman's formula, which at 77 K lay 10 to 80% above the full Boltzmann equation in our tests.", "The mean free path isn't scaled to the converged plasma energy, and its convergence with the mesh for the Fermi surface wasn't checked. With an eighth of the points on the mesh for the Fermi surface, the resistivity comes out 1% lower, and the wire's differs by under 1%. The full mesh's density of states is within 3% of the converged one. The phonons' own mesh wasn't refined. At q = (0, 0, 0.5) and q = (0.5, 0, 0.5) in the reciprocal axes of the cell that is given, where a distortion would double the primitive cell, the phonons are merely interpolated, so an instability there could be missed."]}, "run_times": {"this_property": ["PBEsol single point (12 atoms, 128 k-points): 7 s on 4 vCPUs (Intel Xeon Platinum 8259CL).", "PBEsol single point (12 atoms, 768 k-points): 3 s on one H100 GPU.", "PBEsol relaxation (12 atoms, 288 k-points, 6 steps): 9 s on 16 vCPUs (AMD EPYC).", "PBEsol+SOC DFPT electron–phonon coupling with its ground state, Boltzmann resistivity and Eliashberg equations (12 atoms, 432 k-points, 16-point q-mesh, 8,192-point fine k- and q-mesh): 1.9 h on 60 vCPUs (Intel Xeon).", "Together these used 117 vCPU-hours and 3 s of an H100."]}}